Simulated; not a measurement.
{"formula": "CdO", "space_group": "P6_3/mmc", "property": "dielectric response", "method": {"name": "r²SCAN perturbation theory, at 0 K", "program": "dft", "known_error": "In our tests against measurements, in r²SCAN, electronic permittivities of main-group and closed-shell compounds were typically 4% too high (65 crystals), and static ones under 20 were 4% off (85, mostly measured at room temperature)."}, "notes": ["The indices and the reflectance, at normal incidence, hold well below the gap and above the vibrations, and the polarisability is by Clausius and Mossotti's relation. A single permittivity is a mean over directions, and the single index and the reflectance follow from the mean electronic permittivity. The principal indices are listed lowest first, and the birefringence is their spread.", "Tensors have x along a and y in the plane of a and b, and a Born tensor is that of the atom at its site's listed position, with a row for each direction of the field.", "The listed frequencies are harmonic, at Γ and transverse, with each degenerate set given once. Stability away from Γ wasn't calculated.", "The remaining notes are on the crystal's structure and ground state.", "The gap of an oxide of Zn, Cd, In or tetravalent Sn in r²SCAN is often half the real one."], "caution": "Some of these results are doubtful; see the notes after them.", "values": {"static_permittivity": 13.2, "electronic_permittivity": 6.09, "ionic_permittivity": 7.07, "refractive_index": 2.47, "principal_refractive_indices": [2.387, 2.509, 2.509], "birefringence": 0.122, "reflectance_below_the_gap": 0.179, "electronic_polarisability_Å3_per_formula_unit": 4.6, "static_permittivity_tensor": [[11.2, 0, 0], [0, 11.2, 0], [0, 0, 17.2]], "electronic_permittivity_tensor": [[6.29, 0, 0], [0, 6.29, 0], [0, 0, 5.7]], "born_charges_e": [{"site": "Cd", "mean": 2.31, "tensor": [[2.26, 0, 0], [0, 2.26, 0], [0, 0, 2.41]]}, {"site": "O", "mean": -2.31, "tensor": [[-2.26, 0, 0], [0, -2.26, 0], [0, 0, -2.41]]}], "infrared_active_frequencies_cm-1": [241, 347], "permittivity_that_each_adds": [3.83, 3.25], "other_optical_frequencies_cm-1": [98, 149, 380, 383], "highest_polar_longitudinal_frequency_cm-1": 463}, "measured": ["Measured on CdO (Fm-3m): electronic permittivity 5.4.", "Measured on CdO (rocksalt, Fm-3m): highest zone-centre phonon 262 cm⁻¹ (infrared measurements).", "Measured on CdO (NaCl type, Fm-3m): refractive index 2.49 (average over various wavelengths).", "Measured on CdO (phase not stated): refractive index 2.49 (lithium light).", "Measured on CdO (monteponite (halite type), Fm-3m): refractive index 2.49 (at 589 nm).", "Measured on CdO (Fm-3m): static permittivity 21.9.", "Measured on CdO (cubic, Fm-3m): static permittivity 21.9.", "Measured on CdO (cubic, Fm-3m): zone-centre LO phonon 527 cm⁻¹."], "structure": {"cell": {"a": 3.866, "c": 4.733}, "sites": [["Cd", "2c", "1/3", "2/3", 0.25], ["O", "2d", "1/3", "2/3", 0.75]], "relaxed_in": "r²SCAN", "starting_structure": "a calculated one from the Open Quantum Materials Database"}, "ground_state": {"method": "r²SCAN", "program": "dft", "energy_above_hull_meV_per_atom": 48, "magnetic_order": "none"}, "notes_on_the_results": {"notes": ["The k-mesh may be coarse for the vibrations. It wasn't refined further, since a small error in their forces would change the static permittivity by under 4%.", "The least direct gap is only 0.46 eV in r²SCAN, whose gaps are usually too narrow, so the electronic permittivity and the figures that follow from it may be too large. In our tests r²SCAN's ε∞ was 7% above measurement in GaAs, but 29% in Cu₂O, whose band edge has d states.", "Of the 7.07 that the ions add to the mean permittivity, 3.83 comes from the vibration at 241 cm⁻¹ (kinetic energy 88% O and 12% Cd) and 3.25 from that at 347 cm⁻¹ (88% O and 12% Cd). The polar vibrations' mean frequency, weighted by what each adds and taken over inverse squares, is 276 cm⁻¹.", "The lowest optical vibration's kinetic energy is 92% Cd, and the highest one's 92% O.", "With so narrow a gap the electronic permittivity can be far off.", "The structure's symmetry forbids piezoelectricity.", "The remaining notes are on the crystal's structure and ground state.", "The crystal lies 48 meV per atom above another structure of this formula, a measured one (COD 9006671) in space group Fm-3m."]}, "run_times": {"this_property": ["r²SCAN DFPT Γ-point phonons, permittivity and Born charges with their ground state (4 atoms, 800 k-points, further k-points of its own for the field's response): 28 s on 16 vCPUs (AMD EPYC)."]}}